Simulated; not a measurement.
{"formula": "CdP2", "space_group": "P4_32_12", "property": "infrared spectrum", "method": {"name": "r²SCAN, from the harmonic vibrations at Γ and the Born charges", "program": "dft", "known_error": "In our tests of r²SCAN on 200 measured infrared and Raman lines of 41 crystals, half of the frequencies were within 1.6% and nine in ten within 7%, soft ones worst, but no intensity was compared with a measurement."}, "notes": ["By symmetry, the optical modes are 9A1 + 9B1 + 9B2, seen in Raman spectra alone; 8A2, seen in infrared spectra alone; and 17E, seen in both Raman and infrared spectra.", "Only a few kinds of bond are examined in naming a mode's motion, so it may also stretch others.", "The lines are at their harmonic, transverse frequencies. Stability away from Γ wasn't calculated. Intensities are areas, averaged over directions and for a mole of the formula as it's written. A relative one has the largest as 100, and is null where symmetry forbids the line. Brackets give the direction of the field that is absorbed. Only the main shares of the kinetic energy are given.", "The remaining notes are on the crystal's structure and ground state.", "The gap in r²SCAN is typically 20 to 30% too narrow, by our tests."], "caution": "Some of these results are doubtful; see the notes after them.", "values": {"infrared_active_lines": 25, "strongest_line_cm-1": 180, "its_intensity_km_per_mol": 79.5, "total_intensity_km_per_mol": 311, "highest_polar_longitudinal_frequency_cm-1": 468, "lines": [{"frequency_cm-1": 40, "symmetry": "B2", "relative_intensity": null, "raman_active": true, "kinetic_energy": "Cd 70%, P 30%"}, {"frequency_cm-1": 40, "symmetry": "A1", "relative_intensity": null, "raman_active": true, "kinetic_energy": "Cd 70%, P 30%"}, {"frequency_cm-1": 42, "symmetry": "B1", "relative_intensity": null, "raman_active": true, "kinetic_energy": "Cd 69%, P 31%"}, {"frequency_cm-1": 43, "symmetry": "A2 (∥ c)", "relative_intensity": 0, "raman_active": false, "kinetic_energy": "Cd 67%, P 33%"}, {"frequency_cm-1": 58, "symmetry": "E (⊥ c)", "relative_intensity": 0, "raman_active": true, "kinetic_energy": "Cd 74%, P 26%"}, {"frequency_cm-1": 71, "symmetry": "E (⊥ c)", "relative_intensity": 1, "raman_active": true, "kinetic_energy": "Cd 87%"}, {"frequency_cm-1": 73, "symmetry": "A1", "relative_intensity": null, "raman_active": true, "kinetic_energy": "Cd 92%"}, {"frequency_cm-1": 74, "symmetry": "B2", "relative_intensity": null, "raman_active": true, "kinetic_energy": "Cd 91%"}, {"frequency_cm-1": 76, "symmetry": "E (⊥ c)", "relative_intensity": 0, "raman_active": true, "kinetic_energy": "Cd 92%"}, {"frequency_cm-1": 80, "symmetry": "B1", "relative_intensity": null, "raman_active": true, "kinetic_energy": "Cd 94%"}, {"frequency_cm-1": 81, "symmetry": "A2 (∥ c)", "relative_intensity": 2, "raman_active": false, "kinetic_energy": "Cd 89%"}, {"frequency_cm-1": 85, "symmetry": "B2", "relative_intensity": null, "raman_active": true, "kinetic_energy": "Cd 91%"}, {"frequency_cm-1": 86, "symmetry": "E (⊥ c)", "relative_intensity": 0, "raman_active": true, "kinetic_energy": "Cd 91%"}, {"frequency_cm-1": 90, "symmetry": "A1", "relative_intensity": null, "raman_active": true, "kinetic_energy": "Cd 92%"}, {"frequency_cm-1": 92, "symmetry": "E (⊥ c)", "relative_intensity": 0, "raman_active": true, "kinetic_energy": "Cd 73%, P 27%"}, {"frequency_cm-1": 104, "symmetry": "A1", "relative_intensity": null, "raman_active": true, "kinetic_energy": "P 85%, Cd 15%"}, {"frequency_cm-1": 117, "symmetry": "E (⊥ c)", "relative_intensity": 14, "raman_active": true, "kinetic_energy": "P 81%, Cd 19%"}, {"frequency_cm-1": 125, "symmetry": "B1", "relative_intensity": null, "raman_active": true, "kinetic_energy": "P 65%, Cd 35%"}, {"frequency_cm-1": 134, "symmetry": "B1", "relative_intensity": null, "raman_active": true, "kinetic_energy": "Cd 85%, P 15%"}, {"frequency_cm-1": 173, "symmetry": "B2", "relative_intensity": null, "raman_active": true, "kinetic_energy": "P 77%, Cd 23%"}, {"frequency_cm-1": 180, "symmetry": "E (⊥ c)", "relative_intensity": 100, "raman_active": true, "kinetic_energy": "P 64%, Cd 36%"}, {"frequency_cm-1": 183, "symmetry": "A2 (∥ c)", "relative_intensity": 6, "raman_active": false, "kinetic_energy": "P 63%, Cd 37%"}, {"frequency_cm-1": 202, "symmetry": "B2", "relative_intensity": null, "raman_active": true, "kinetic_energy": "P 90%"}, {"frequency_cm-1": 202, "symmetry": "A2 (∥ c)", "relative_intensity": 98, "raman_active": false, "kinetic_energy": "P 64%, Cd 36%"}, {"frequency_cm-1": 211, "symmetry": "E (⊥ c)", "relative_intensity": 15, "raman_active": true, "kinetic_energy": "P 73%, Cd 27%"}, {"frequency_cm-1": 237, "symmetry": "A1", "relative_intensity": null, "raman_active": true, "kinetic_energy": "P 86%"}, {"frequency_cm-1": 242, "symmetry": "E (⊥ c)", "relative_intensity": 48, "raman_active": true, "kinetic_energy": "P 89%"}, {"frequency_cm-1": 246, "symmetry": "B1", "relative_intensity": null, "raman_active": true, "kinetic_energy": "P 91%"}, {"frequency_cm-1": 291, "symmetry": "A1", "relative_intensity": null, "raman_active": true, "kinetic_energy": "P 93%"}, {"frequency_cm-1": 294, "symmetry": "E (⊥ c)", "relative_intensity": 0, "raman_active": true, "kinetic_energy": "P 93%"}, {"frequency_cm-1": 296, "symmetry": "B1", "relative_intensity": null, "raman_active": true, "kinetic_energy": "P 96%"}, {"frequency_cm-1": 303, "symmetry": "B2", "relative_intensity": null, "raman_active": true, "kinetic_energy": "P 93%"}, {"frequency_cm-1": 304, "symmetry": "A2 (∥ c)", "relative_intensity": 26, "raman_active": false, "kinetic_energy": "P 94%"}, {"frequency_cm-1": 306, "symmetry": "E (⊥ c)", "relative_intensity": 4, "raman_active": true, "kinetic_energy": "P 93%"}, {"frequency_cm-1": 309, "symmetry": "E (⊥ c)", "relative_intensity": 2, "raman_active": true, "kinetic_energy": "P 99%"}, {"frequency_cm-1": 310, "symmetry": "B1", "relative_intensity": null, "raman_active": true, "kinetic_energy": "P 97%"}, {"frequency_cm-1": 312, "symmetry": "A2 (∥ c)", "relative_intensity": 0, "raman_active": false, "kinetic_energy": "P 99%"}, {"frequency_cm-1": 322, "symmetry": "B2", "relative_intensity": null, "raman_active": true, "kinetic_energy": "P 92%"}, {"frequency_cm-1": 325, "symmetry": "A1", "relative_intensity": null, "raman_active": true, "kinetic_energy": "P 91%"}, {"frequency_cm-1": 325, "symmetry": "E (⊥ c)", "relative_intensity": 37, "raman_active": true, "kinetic_energy": "P 92%"}, {"frequency_cm-1": 407, "symmetry": "A1", "relative_intensity": null, "raman_active": true, "kinetic_energy": "P 100%", "motion": "stretches P–P"}, {"frequency_cm-1": 407, "symmetry": "E (⊥ c)", "relative_intensity": 2, "raman_active": true, "kinetic_energy": "P 99%", "motion": "stretches P–P"}, {"frequency_cm-1": 408, "symmetry": "B1", "relative_intensity": null, "raman_active": true, "kinetic_energy": "P 99%", "motion": "stretches P–P"}, {"frequency_cm-1": 439, "symmetry": "B2", "relative_intensity": null, "raman_active": true, "kinetic_energy": "P 99%", "motion": "stretches P–P"}, {"frequency_cm-1": 440, "symmetry": "E (⊥ c)", "relative_intensity": 8, "raman_active": true, "kinetic_energy": "P 100%", "motion": "stretches P–P"}, {"frequency_cm-1": 441, "symmetry": "A2 (∥ c)", "relative_intensity": 3, "raman_active": false, "kinetic_energy": "P 100%", "motion": "stretches P–P"}, {"frequency_cm-1": 454, "symmetry": "A1", "relative_intensity": null, "raman_active": true, "kinetic_energy": "P 100%", "motion": "stretches P–P"}, {"frequency_cm-1": 454, "symmetry": "E (⊥ c)", "relative_intensity": 0, "raman_active": true, "kinetic_energy": "P 100%", "motion": "stretches P–P"}, {"frequency_cm-1": 455, "symmetry": "B1", "relative_intensity": null, "raman_active": true, "kinetic_energy": "P 100%", "motion": "stretches P–P"}, {"frequency_cm-1": 458, "symmetry": "B2", "relative_intensity": null, "raman_active": true, "kinetic_energy": "P 100%", "motion": "stretches P–P"}, {"frequency_cm-1": 463, "symmetry": "E (⊥ c)", "relative_intensity": 13, "raman_active": true, "kinetic_energy": "P 100%", "motion": "stretches P–P"}, {"frequency_cm-1": 467, "symmetry": "A2 (∥ c)", "relative_intensity": 11, "raman_active": false, "kinetic_energy": "P 100%", "motion": "stretches P–P"}]}, "structure": {"cell": {"a": 5.317, "c": 19.838}, "sites": [["Cd", "8b", 0.1264, 0.3477, 0.2016], ["P", "8b", 0.0202, 0.0231, 0.626], ["P", "8b", 0.1925, 0.7147, 0.4348]], "relaxed_in": "r²SCAN", "starting_structure": "a calculated one from the Materials Project"}, "ground_state": {"method": "r²SCAN", "program": "dft", "energy_above_hull_meV_per_atom": 0, "magnetic_order": "none"}, "notes_on_the_results": {"notes": ["The second strongest line, at 202 cm⁻¹, is 98% as strong as the strongest, so a small error could make them change places.", "The Born charges, as means over directions and each element's atoms, are 1.83 for Cd and −0.92 for P. A line's dipole needn't follow from the mean Born charges, since their principal values run from 1.43 to 2.23 for Cd and from −1.36 to −0.06 for P."]}, "run_times": {"this_property": ["r²SCAN DFPT Γ-point phonons, permittivity and Born charges with their ground state (24 atoms, 32 k-points, further k-points of its own for the field's response): 2.2 min on 16 vCPUs (AMD EPYC)."]}}